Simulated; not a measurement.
{"formula": "Ca3Cu2Ga4", "space_group": "C2/m", "property": "Bader charges", "method": {"name": "r²SCAN, with Bader's analysis of the density", "program": "our DFT code", "known_error": "In our tests on over 100 crystals, our DFT code's and VASP's mean charges of an element differed by 0.01 e in the median, and by about 0.3 e at most, in perchlorates, where our DFT code's match a calculation with all the electrons."}, "notes": ["Sites are numbered by element in the order of the structure's list, and are given only where an element's atoms differ by 0.05 e or more.", "A Bader charge is not an oxidation state: in a salt it's usually smaller, and in an alloy it also counts how the atoms share the space.", "Our own script averages the atoms' charges, and gives any maximum of the density on a bond between two like atoms of a non-metal or metalloid to those atoms.", "Electrons between the atoms, as in an electride, count as an atom's unless the density has a maximum there."], "values": {"mean_charges_e": {"Ca": 1.37, "Cu": -0.67, "Ga": -0.7}, "charges_of_unlike_sites_e": {"Ga1": -0.52, "Ga2": -0.87}, "mean_basin_volumes_Å3": {"Ca": 14.5, "Cu": 20.5, "Ga": 25.7}}, "structure": {"cell": {"a": 10.621, "b": 4.332, "c": 8.453, "beta": 105.61}, "sites": [["Ca", "2a", 0, 0, 0], ["Ca", "4i", 0.3762, 0, 0.3097], ["Cu", "4i", 0.3267, 0, 0.6645], ["Ga", "4i", 0.1089, 0, 0.4227], ["Ga", "4i", 0.2744, 0, 0.928]], "relaxed_in": "r²SCAN", "starting_structure": "a calculated one from the Alexandria database"}, "ground_state": {"method": "r²SCAN", "program": "our DFT code", "energy_above_hull_meV_per_atom": 25, "magnetic_order": "none"}, "notes_on_the_results": {"notes": ["The remaining notes are on the crystal's structure and ground state.", "Another structure of this formula, one from Alexandria in space group C2/m too but with its atoms arranged differently, lies 7 meV per atom below the crystal."]}, "run_times": {"this_property": ["Our DFT code, r²SCAN single point with Bader charges (9 atoms, 480 k-points): 8 s on 16 vCPUs (AMD EPYC)."]}}